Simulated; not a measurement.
{"formula": "Cr2FeB2", "space_group": "Immm", "property": "relaxed structure and formation energy", "method": {"name": "r²SCAN", "program": "dft", "known_error": "On magnetic metals in our tests, it missed measured formation enthalpies by 0.08 eV per atom and volumes by 2% on average. Its competing phases and elements may have used any of our builds. Put on one zero, their energies agreed within 0.13 meV per atom in nine of ten, but about one magnetic run in fifty ended in another state."}, "notes": ["A learned potential took the relaxation's first steps, and DFT finished it. No distortion of lower symmetry was looked for, except any that an order of spins or orbitals brings, so the crystal may be unstable against one.", "The hull is built from a list of measured and predicted phases of these elements, in the same method. Most of those were relaxed by a learned potential and then loosely by DFT, which in a few left the potential's cell as it was.", "In our tests the cohesive energies of 22 transition metals missed by 0.4 eV per atom on average, and a compound carries its elements' errors in proportion.", "The states at the Fermi level are averaged over about 0.1 eV.", "The formation energy is relative to antiferromagnetic bcc Cr, ferromagnetic bcc Fe and α-rhombohedral B.", "r²SCAN puts the magnetic metals Cr, Fe and Co too low in energy beside many of their compounds, so one that has been made can seem unstable, most of all where that element is among its competing phases. In our tests, the formation energies of CoSb, Co₂P, Zr₂Co, HfCo₂, FeGe, FeSi and Cr₃Si lay about 0.1 to 0.2 eV per atom above measured ones, but those of Pt's alloys with Cr or Fe (CrPt₃, FePt, FePt₃ and Fe₃Pt) lay about as far below.", "r²SCAN can give a metal moments that are too large, or that the real one lacks, and can choose the wrong order."], "caution": "Some of these results are doubtful; see the notes after them.", "structure": {"cell": {"a": 2.951, "b": 4.509, "c": 6.714}, "sites": [["Cr", "4i", 0, 0, 0.2951], ["Fe", "2b", 0, 0.5, 0.5], ["B", "4g", 0, 0.3075, 0]], "relaxed_in": "r²SCAN", "before_relaxation": {"source": "a guess, made by putting other elements into another crystal's structure, and relaxing or resizing it with learned potentials", "space_group": "Immm", "cell": {"a": 2.958, "b": 4.484, "c": 6.641}, "sites": [["Cr", "4i", 0, 0, 0.2969], ["Fe", "2b", 0, 0.5, 0.5], ["B", "4g", 0, 0.3072, 0]]}}, "values": {"formation_energy_eV_per_atom": -0.239, "energy_above_hull_meV_per_atom": 100, "cohesive_energy_eV_per_atom": 5.04, "band_gap_eV": 0.0, "states_at_fermi_level_per_eV_per_atom": 0.41, "unenhanced_sommerfeld_coefficient_mJ_per_K2_per_mol_of_atoms": 0.96, "density_g_per_cm3": 6.75, "volume_Å3_per_atom": 8.93, "magnetic_order": "antiferromagnetic", "kind_of_order_is_decided_in_this_method": true, "net_moment_μB_per_formula_unit": 0.0, "dimensions_of_bonding": 3, "is_polar": false, "nearest_neighbours_Å": {"B–B": 1.74, "Fe–B": 2.02, "Cr–B": 2.2}, "neighbours": {"Cr": "6 B (4 at 2.20 and 2 at 2.42 Å), 4 Fe (2 at 2.47 and 2 at 2.64 Å) and 7 Cr (1 at 2.75, 4 at 2.76 and 2 at 2.95 Å)", "Fe": "4 B at 2.02 Å and 8 Cr (4 at 2.47 and 4 at 2.64 Å)", "B": "1 B at 1.74 Å, 2 Fe at 2.02 Å and 6 Cr (4 at 2.20 and 2 at 2.42 Å)"}, "shortest_distances_of_other_pairs_Å": {"Fe–Fe": 2.95}, "lowest_mixture_of_other_formulas": [{"formula": "CrB", "space_group": "I4_1/amd", "share_of_atoms": 0.8, "formation_energy_eV_per_atom": -0.424, "structure_is_from": "the Materials Project"}, {"formula": "Fe", "share_of_atoms": 0.2}], "energy_above_that_mixture_meV_per_atom": 100}, "notes_on_the_results": {"notes": ["Another structure of this formula, one built by analogy with a form of Mo₂FeB₂, in space group P4/mbm, lies 74 meV per atom below the crystal. That structure has a formation energy of −0.313 eV per atom and 8.8 Å³ per atom, and is listed with 10 atoms in its primitive cell. On its own mesh of k-points, that structure's gap is zero in r²SCAN.", "The relaxed crystal is itself among the listed phases, one built by analogy with a form of W₂FeB₂."]}, "run_times": {"relaxation_and_ground_state": ["The learned potential PET-OMat, first guess at the structure, which DFT may not use (5 atoms): 7 s on 4 vCPUs (Intel Xeon).", "r²SCAN single point, 17 runs: from 7 s (5 atoms, 1,080 k-points, light settings) to 28 s (5 atoms, 1,944 k-points, spin-polarised) on 4 vCPUs (Intel Xeon), summing to 5.2 min.", "r²SCAN single point, 8 runs (10 atoms, spin-polarised): from 4 s (540 k-points, light settings) to 16 s (972 k-points) on 16 vCPUs, summing to 74 s.", "r²SCAN relaxation, 6 runs (spin-polarised): from 7 s (10 atoms, 360 k-points, 7 steps) to 13 s (10 atoms, 540 k-points, 8 steps) on 16 vCPUs, summing to 62 s.", "r²SCAN single point (5 atoms, 192 k-points, spin-polarised): 10 s on 4 vCPUs (Intel Xeon).", "r²SCAN single point with band energies (10 atoms, 972 k-points, bands at 396 k-points, spin-polarised): 35 s on 16 vCPUs (Intel Xeon).", "Together these used 68 vCPU-minutes."]}}